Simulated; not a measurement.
{"series": "RuF5* + AlCl3* → AlCl3F* + RuF4*, on the clean faces of conductors", "what_changes": "the face", "about": "These values are gathered from the members' own records, and the series may have further members that aren't given here. A pair of members is compared in the methods that have both. The methods disagree on it if two put it in opposite orders, each by more than any stated margin, and it's otherwise too close to tell if one is within that margin. Signs are counted likewise. A percentage is null where the mean size is within the margin. Agreement between methods doesn't show that they're right.", "quantities": [{"quantity": "the reaction's energy, in eV", "methods_and_checks": ["Plane-wave PAW DFT. rev-vdW-DF2 made the structures and vibrations, from starts that learned potentials proposed, and r²SCAN+rVV10, optB88-vdW and RPBE are single points on those structures. optB88-vdW is close kin to rev-vdW-DF2, so their agreement shows little, and RPBE has no dispersion, so it binds large fragments too weakly. A star marks what is adsorbed. Each fragment is alone in its cell on a clean face, where a film that grows is crowded and rough. Energies are electronic, with no zero-point energy unless they say so. Against 9 binding energies of H, O and small molecules on Ru, Rh and Ir, derived from measurements, the mean absolute error was 0.33 eV (29% of the mean size) in rev-vdW-DF2, 0.49 (43%) in r²SCAN+rVV10, 0.33 (29%) in optB88-vdW and 0.29 (25%) in RPBE. In rev-vdW-DF2, all of them were too strong. RPBE's error is mostly that of NH₃ and two alkanes, which it binds too weakly or not at all. In rev-vdW-DF2, 7 differences between them of over 0.2 eV (0.61 on average) were 25% off, and 100% had the right sign. So rev-vdW-DF2 missed our pass mark (0.2 eV and 25%, with differences under 50% off and 85% right in sign). Trends between faces are barely tested. No measured case had a halogen, a precursor or a large ligand, or was on Mo or a compound. In all 26 whole reactions that were checked against tabulated enthalpies (of metal halides, carbonyls and RuO₄), all four methods put the way from the gaseous precursor to the film too far uphill, by a mean 1.6 to 1.9 eV a molecule (47% to 57% of the mean size). Their spread doesn't show this error, and how it's shared among the steps is unknown."], "members": [{"member": "RuAl(100)", "rev-vdW-DF2": -2.2, "r²SCAN+rVV10": -2.33, "optB88-vdW": -2.23, "RPBE": -1.99}, {"member": "RuAl(110)", "note": "RuF4* has a moment, but r²SCAN+rVV10 would make the whole slab a magnet. So that method ran without spin, and its energy includes rev-vdW-DF2's change with spin, of -0.00 eV.", "rev-vdW-DF2": -1.27, "r²SCAN+rVV10": -1.19, "optB88-vdW": -1.4, "RPBE": -1.3}]}, {"quantity": "the barrier, as the rise from the reactants to the highest of them, the top and the products, in eV"}]}